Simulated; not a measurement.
{"title": "Next cycle's ligand exchange, on α-cristobalite SiO₂(101) with 4.9 single silanols per nm²: first GeCl₄ binds at O–H and loses Cl as HCl; then H₂O replaces the grafted group's Cl with OH, releasing HCl (three times); and in this step Ti(OMe)₄ monomer binds at the grafted group's O–H and loses OMe as MeOH", "sort": "next cycle's ligand exchange", "process": "Steps of this sort occur in a precursor's half-cycle of atomic layer deposition. These molecules and this surface are one of many combinations that were calculated for comparison, and need not be a working process.", "equation": "Ge–O–H* + Ti(OMe)₄ → Ge–O–Ti(OMe)₃* + MeOH", "notation": "A star marks what is bound to the surface. The atoms before a grafted atom count the surface's hydrogens that its ligands have taken, and it may be bonded to more. OMe is methoxo. Ti(OMe)₄ arrives as a monomer. Such compounds can form dimers or chains, and the energies leave out what it takes to part those.", "surface": "α-cristobalite SiO₂(101) with 4.9 single silanols per nm², carrying the product of O–H* + GeCl₄ → O–GeCl₃* + HCl, and then of O–GeCl₃* + H₂O → O–GeCl₂(OH)* + HCl, and then of O–GeCl₂(OH)* + H₂O → O–GeCl(OH)₂* + HCl, and then of O–GeCl(OH)₂* + H₂O → O–Ge(OH)₃* + HCl. Its Ge atom is bonded to one O of the face's own", "molecules": ["GeCl₄, germanium tetrachloride", "H₂O, water", "Ti(OMe)₄, tetramethoxotitanium", "MeOH, methanol"], "series": [{"series": "on α-cristobalite SiO₂(101) with 4.9 single silanols per nm²: first GeCl₄ binds at O–H and loses Cl as HCl; then H₂O replaces the grafted group's Cl with OH, releasing HCl (three times); and in this step TiL₄ binds at the grafted group's O–H and loses L as HL", "what_changes": "the ligand L", "here": "OMe (monomer)"}, {"series": "on α-cristobalite SiO₂(101) with 4.9 single silanols per nm², at a grafted M–OH: Ti(OMe)₄ monomer binds at O–H and loses OMe as MeOH", "what_changes": "the hydroxide or amide that is grafted beneath", "here": "Ge(OH)₃"}], "method": {"slab": "The slab was cut from the bulk crystal, with two sheets of tetrahedra. Its lowest layers are held at the bulk's places, and their cut bonds are capped with H. Its top was annealed with the learned potential PET-MAD-S 1.6, and r²SCAN+rVV10 then chose among several forms. The cell has r²SCAN+rVV10's own lattice constants. For this record DFT relaxed all but the 40 held atoms of the slab's 118 (GeSi₃₂H₁₈O₆₇), in a periodic cell of 12.86 by 12.86 Å at 99° (1.63 nm²) that is 27.5 Å high. Any DFT that went into making the slab beforehand, as for its lattice constants, was done in our DFT code, another plane-wave PAW code.", "dft": "Plane-wave PAW DFT in VASP 6.6.1, with a cutoff of 500 eV, the Γ point alone, Gaussian smearing of 0.01 eV and a dipole correction. Each gas is one molecule in a box, at the same cutoff. The PAW datasets are VASP's C_GW_new, Ge_d, H_GW, O_GW_new, Si and Ti_sv_GW, whose projectors are applied in real space on slabs. Structures were converged on r²SCAN+rVV10's own forces, to 0.03 eV/Å unless a doubt says otherwise, by our optimiser, in which a learned potential only chooses the next point. Each energy is then a single point from a fresh start, with its total moment held at a whole number. Where a closed shell on a slab had orbitals that polarise easily, or a narrow gap, a start with opposed moments was tried too, and a triplet if that won, if the gap was narrow or, in r²SCAN+rVV10, if one atom had filled and empty levels close together. A molecule with a small gap was tried at other total moments. Other methods began from r²SCAN+rVV10's moments, and on a slab kept an open shell's total. The lowest state is given, and that search can miss a lower one. The values in HSE06-D3(BJ), rev-vdW-DF2 and RPBE are such single points on r²SCAN+rVV10's structures, and not those methods' own minima or saddles. RPBE has no dispersion term, so can put a state that dispersion binds, as it does a large adsorbed molecule, far too high. Short launches in RPBE start each run, seed its spins, and print the charges of r²SCAN+rVV10's orbitals, which they then hold still. Their energies and forces, of which VASP can warn, aren't used.", "search": "Paths were searched with the potential PET-MAD (PET-MAD-S 1.6, learned from r²SCAN without spin), with D3(BJ) added. From 8 choices of reacting atoms it relaxed 224 poses with the bonds half made, tried to climb from 32 of them to saddles, and drove the bonds from 20 other starts, and found 37 paths, repeats included. The choices were of these sorts: at an OH bonded to one Ge, with that group's own hydrogen; at an OH bonded to one Ge, with the proton of a neighbour, an OH bonded to one Ge. A second learned potential made 192 further searches for saddles and relaxed 200 poses of the adsorbed gas. The path that is given began as the second potential's proposal. 8 of the lowest paths were then tried in DFT. The record gives one that runs downhill from the gas if there is one, and otherwise the lowest, preferring those without side reactions. Each saddle has a negative curvature in DFT, and was followed down on both sides. A lower path, or another reaction altogether, may exist. Any barrier between the gas and the path's start wasn't searched for in DFT.", "clusters": "A value “on a cluster” is the slab's in HSE06-D3(BJ), plus the named method's less HSE06-D3(BJ)'s on C4H16GeO8Ti, which is cut from each structure around the reacting atoms, with H on its 1 cut bonds. A gas is its own cluster. Those runs are PySCF's, all-electron and scalar-relativistic (X2C), with density fitting and no counterpoise correction. The functionals are in x2c-TZVPPall with added diffuse functions, and the VV10 and rVV10 terms are evaluated on densities that were converged without them. Whatever the cluster leaves out, such as most of a molecule's binding by dispersion, stays the hybrid's. As a test of the cut, the change from r²SCAN+rVV10 to HSE06-D3(BJ) in the barrier differs by 0.03 eV between cluster and slab, or 5% of that value. In six other cases, ωB97M-V's values on a cluster lay a mean 0.07 eV (6%) from its values on the whole slab in our DFT code, mostly binding more, and 0.19 eV (25%) for one adsorption.", "zero_point_terms": "They are harmonic, from the vibrations of 12 atoms at and around the reacting bonds, with all the others held. Each is for r²SCAN+rVV10's own states, and needn't suit a method whose value is between others. None is given for a value whose free molecule isn't wholly among those atoms. DFT's are from central differences of 0.03 Å, which soften the turning of an X–H, so that a free H₂'s or HF's reads up to about 200i cm⁻¹. "}, "known_errors": ["This sort of step missed our check against measurements. Against 4 measured apparent activation energies, of silanes with silica's OH and of water with Al–CH₃, with zero-point terms added, r²SCAN+rVV10 was off by 0.27 eV on average (31% of their mean size), and too low in 2. On the same structures the error was 0.26 eV (30%) in HSE06-D3(BJ), 0.28 eV (33%) in rev-vdW-DF2, 0.48 eV (56%) in RPBE. Of 5 differences over 0.3 eV between those cases, r²SCAN+rVV10 had the right sign in 3, and was off by 0.45 eV (55%) on average. One reference was measured in supercritical CO₂, and one is our slope through two measured rates. No barrier of a metal precursor, or on a nitride, was checked. As a rough test of energies, one molecule's ligand exchanges in r²SCAN+rVV10 released this share of a whole cycle's measured heat, which includes the film's condensation: 72% for Al₂O₃. These checks, and any counts of repeated searches, are from calculations in our DFT code, another code. On our DFT code's structures for 81 cases, VASP's barriers and energies differed from that code's by a mean 0.016 eV in r²SCAN+rVV10 (1.4% of their mean size), by 0.009 eV or less in HSE06-D3(BJ) and RPBE (under 1%), and by 0.031 eV in rev-vdW-DF2 (3%). In the 38 quickest of 64 cases that were repeated whole, r²SCAN+rVV10's values differed by a median 0.013 eV (1%). But three of those searches ended with another path or site, and had values up to fourfold, or 1.5 eV, apart.", "In 97 random steps of this kind, searched with one potential, a second search with twice the tries found a path more than 0.1 eV lower, or one with no barrier, in 16, where barriers averaged 0.9 eV. Three slower ones hadn't ended, and neither search can find a mechanism that wasn't among its routes.", "In our DFT code, a finer k-mesh moved barriers and reaction energies by under 0.01 eV on average (under 1%), and by 0.17 eV at most.", "Energies are electronic ones, extrapolated to no smearing, with no zero-point, thermal or entropy terms and no spin–orbit coupling. They hold for this slab and coverage, and the slab's size wasn't varied for this case."], "reacting_bonds": {"site_and_mechanism": "at an OH bonded to one Ge, with that group's own hydrogen", "bonds_to_form": ["H116–O126", "Ti119–O115"], "bonds_to_break": ["O115–H116"], "bonds_free_to_break_or_stay": ["Ti119–O126"]}, "outcome": "One saddle was found on the path. The path's largest rise is from the adsorbed complex to the products apart.", "values": [{"quantity": "barrier", "definition": "The energy of the saddle less that of the adsorbed complex. The path itself starts 0.29 eV above the latter, and no barrier between those two was calculated.", "eV": {"r²SCAN+rVV10": 0.58, "HSE06-D3(BJ)": 0.51, "rev-vdW-DF2": 0.52, "RPBE": 0.39, "ωB97M-V on a cluster": 0.64}, "agreement": "The slab's 3 methods with dispersion span 0.07 eV, or 12% of r²SCAN+rVV10's value.", "zero_point_term_to_add_eV": {"r²SCAN+rVV10": -0.09}}, {"quantity": "saddle's energy from the gas", "definition": "The energy of the saddle less that of the reactants apart. It's negative where the saddle lies below the gas's level.", "eV": {"r²SCAN+rVV10": -1.01, "HSE06-D3(BJ)": -0.85, "rev-vdW-DF2": -0.81, "RPBE": 0.77, "ωB97M-V on a cluster": -0.86}, "agreement": "The slab's 3 methods with dispersion agree on the sign, and span 0.20 eV, or 20% of r²SCAN+rVV10's value. RPBE, without dispersion, has the opposite sign to r²SCAN+rVV10."}, {"quantity": "reverse barrier", "definition": "The energy of the saddle less that of the path's end.", "eV": {"r²SCAN+rVV10": 0.5, "HSE06-D3(BJ)": 0.53, "rev-vdW-DF2": 0.46, "RPBE": 0.56, "ωB97M-V on a cluster": 0.64}, "agreement": "The slab's 3 methods with dispersion span 0.07 eV, or 14% of r²SCAN+rVV10's value.", "zero_point_term_to_add_eV": {"r²SCAN+rVV10": -0.12}}, {"quantity": "largest rise", "definition": "Each method's own largest rise from one state to a later one, between the reactants and the products, among the states that it calculated. In r²SCAN+rVV10 it's from the adsorbed complex to the products apart.", "eV": {"r²SCAN+rVV10": 0.85, "HSE06-D3(BJ)": 0.56, "rev-vdW-DF2": 0.69, "RPBE": 0.77, "ωB97M-V on a cluster": 0.67}, "agreement": "The slab's 3 methods with dispersion span 0.29 eV, or 34% of r²SCAN+rVV10's value.", "zero_point_term_to_add_eV": {"r²SCAN+rVV10": -0.04}}, {"quantity": "adsorption energy", "definition": "The energy of the adsorbed complex less that of the reactants apart. It's negative where the gas binds, before it reacts. Only places near the reacting sites were searched.", "eV": {"r²SCAN+rVV10": -1.59, "HSE06-D3(BJ)": -1.36, "rev-vdW-DF2": -1.32, "RPBE": 0.38, "ωB97M-V on a cluster": -1.5}, "agreement": "The slab's 3 methods with dispersion agree on the sign, and span 0.27 eV, or 17% of r²SCAN+rVV10's value. RPBE, without dispersion, has the opposite sign to r²SCAN+rVV10."}, {"quantity": "reaction energy", "definition": "The energy of the products apart less that of the reactants apart. It's negative where the step releases energy. The surface after was relaxed from this path's end, and may not be in its lowest form.", "eV": {"r²SCAN+rVV10": -0.74, "HSE06-D3(BJ)": -0.81, "rev-vdW-DF2": -0.63, "RPBE": 0.12, "ωB97M-V on a cluster": -0.83}, "agreement": "The slab's 3 methods with dispersion agree on the sign, and span 0.18 eV, or 24% of r²SCAN+rVV10's value. RPBE, without dispersion, has the opposite sign to r²SCAN+rVV10."}, {"quantity": "reaction energy to the lowest product found", "definition": "The same equation's energy, to the lowest product of a separate search over sites and conformers, which a learned potential proposed and DFT relaxed. No path to that product was calculated. This case's series take this value. Its route or site, before it relaxed: at an OH bonded to one Ge, with that group's own hydrogen. In it O115 is bonded to Ge112 and Ti119; Ti119 is bonded to O136, O121, O131 and O115.", "eV": {"r²SCAN+rVV10": -0.83, "HSE06-D3(BJ)": -0.9, "rev-vdW-DF2": -0.74, "RPBE": 0.08}, "agreement": "The slab's 3 methods with dispersion agree on the sign, and span 0.16 eV, or 19% of r²SCAN+rVV10's value. RPBE, without dispersion, has the opposite sign to r²SCAN+rVV10."}, {"quantity": "reaction energy before anything leaves", "definition": "The energy of the path's end less that of the reactants apart.", "eV": {"r²SCAN+rVV10": -1.51, "HSE06-D3(BJ)": -1.38, "rev-vdW-DF2": -1.27, "RPBE": 0.21, "ωB97M-V on a cluster": -1.49}, "agreement": "The slab's 3 methods with dispersion agree on the sign, and span 0.24 eV, or 16% of r²SCAN+rVV10's value. RPBE, without dispersion, has the opposite sign to r²SCAN+rVV10."}, {"quantity": "desorption energy of what leaves", "definition": "The energy of the products apart less that of the path's end. It includes the surface's relaxation afterwards, and no barrier to it was searched for.", "eV": {"r²SCAN+rVV10": 0.77, "HSE06-D3(BJ)": 0.56, "rev-vdW-DF2": 0.63, "RPBE": -0.09, "ωB97M-V on a cluster": 0.66}, "agreement": "The slab's 3 methods with dispersion agree on the sign, and span 0.21 eV, or 27% of r²SCAN+rVV10's value. RPBE, without dispersion, has the opposite sign to r²SCAN+rVV10.", "zero_point_term_to_add_eV": {"r²SCAN+rVV10": -0.07}}], "rate_constants": {"about": "log₁₀ of rates in s⁻¹ over one saddle at one site, by harmonic transition-state theory. Each takes its method's energies, and r²SCAN+rVV10's quantum vibrations of the atoms that the zero-point terms cover, with those under 50 cm⁻¹ raised to that. The spread is that of the methods with dispersion. It isn't the whole error, since tunnelling, other paths, anharmonic motion and the other atoms' entropy are left out. None is given where a barrier is too low for the theory, or from a molecule that the method binds by under 3kT. They haven't been checked against measurements, and aren't rates of growth or etching.", "tables": [{"of": "From the adsorbed complex over the saddle. The molecule can desorb instead, so this doesn't rank gases by how readily they react. The products lie above this saddle, so the whole step can be far slower.", "rates": [{"celsius": 100, "log10_per_second": {"r²SCAN+rVV10": 5.5, "HSE06-D3(BJ)": 6.5, "rev-vdW-DF2": 6.4, "RPBE": null, "ωB97M-V on a cluster": 4.7}, "spread_in_decades": 1.8}, {"celsius": 200, "log10_per_second": {"r²SCAN+rVV10": 6.9, "HSE06-D3(BJ)": 7.7, "rev-vdW-DF2": 7.6, "RPBE": null, "ωB97M-V on a cluster": 6.3}, "spread_in_decades": 1.4}, {"celsius": 300, "log10_per_second": {"r²SCAN+rVV10": 7.8, "HSE06-D3(BJ)": 8.4, "rev-vdW-DF2": 8.4, "RPBE": null, "ωB97M-V on a cluster": 7.3}, "spread_in_decades": 1.1}, {"celsius": 400, "log10_per_second": {"r²SCAN+rVV10": 8.4, "HSE06-D3(BJ)": 9.0, "rev-vdW-DF2": 8.9, "RPBE": null, "ωB97M-V on a cluster": 8.0}, "spread_in_decades": 1.0}]}, {"of": "Backwards from the path's end over the saddle. The molecule can desorb instead, so this doesn't rank gases by how readily they react.", "rates": [{"celsius": 100, "log10_per_second": {"r²SCAN+rVV10": 7.1, "HSE06-D3(BJ)": 6.8, "rev-vdW-DF2": 7.7, "RPBE": null, "ωB97M-V on a cluster": 5.3}, "spread_in_decades": 2.4}, {"celsius": 200, "log10_per_second": {"r²SCAN+rVV10": 8.2, "HSE06-D3(BJ)": 7.9, "rev-vdW-DF2": 8.6, "RPBE": null, "ωB97M-V on a cluster": 6.8}, "spread_in_decades": 1.8}, {"celsius": 300, "log10_per_second": {"r²SCAN+rVV10": 8.9, "HSE06-D3(BJ)": 8.7, "rev-vdW-DF2": 9.3, "RPBE": null, "ωB97M-V on a cluster": 7.7}, "spread_in_decades": 1.6}, {"celsius": 400, "log10_per_second": {"r²SCAN+rVV10": 9.4, "HSE06-D3(BJ)": 9.2, "rev-vdW-DF2": 9.7, "RPBE": null, "ωB97M-V on a cluster": 8.4}, "spread_in_decades": 1.3}]}]}, "notes": ["HSE06-D3(BJ)'s exact exchange is on VASP's coarser grid (PRECFOCK = Fast). "], "states": {"about": "All of these are r²SCAN+rVV10's, unless a key names another method. An atom's number is its place in the cell, and a bonded neighbour is any atom within about 1.3 times the sum of the covalent radii, which at a saddle can be a mere contact. Energies count from the surface before the step, with any arriving gas far away. An imaginary wavenumber is from DFT's curvature along a direction that the optimiser's model gave, so its size is roughly a lower limit. Stiff vibrations are the harmonic ones above 1300 cm⁻¹, of the atoms around the reacting bonds alone. A slab's gap and edges are those of the whole thin slab at its k-points, surface states and underside included, so they aren't the material's own. Where a molecule has no bound empty level, its LUMO is a state of its box. The dipole is the whole cell's, and is positive where its positive end is on top. Bader's charges are from VASP's smooth valence density, in basins that critic2 found, and in tests lay up to 0.23 e from those of our DFT code (about 6% of Si's, and 10% of H's). ", "in_order": [{"state": "the surface before the step", "is": "a minimum", "lengths_Å": {"O115–H116": 0.96}, "stiff_vibrations_per_cm": [3807], "bonded_neighbours_Å": {"O115": "H116 0.96, Ge112 1.74", "H116": "O115 0.96"}, "bader_charges_e": {"O115": -1.24, "H116": 0.65}, "gap_eV": {"r²SCAN+rVV10": 6.47, "HSE06-D3(BJ)": 7.57}, "band_edges_from_the_vacuum_eV": {"r²SCAN+rVV10": {"highest_filled": -8.07, "lowest_empty": -1.61}, "HSE06-D3(BJ)": {"highest_filled": -9.0, "lowest_empty": -1.44}}, "dipole_e_Å": 0.05}, {"state": "the arriving gas", "is": "a molecule of TiC₄H₁₂O₄", "lengths_Å": {"Ti119–O126": 1.8}, "stiff_vibrations_per_cm": [1463, 1479, 1481, 2975, 3043, 3049], "bonded_neighbours_Å": {"Ti119": "O131 1.80, O136 1.80, O121 1.80, O126 1.80", "O126": "C125 1.40, Ti119 1.80"}, "bader_charges_e": {"Ti119": 2.24, "O126": -1.16}, "homo_lumo_gap_eV": {"r²SCAN+rVV10": 4.83, "HSE06-D3(BJ)": 6.11}}, {"state": "the adsorbed complex", "is": "a minimum off the path, the lowest that was found with the gas whole, which may lie at another site", "energy_eV": -1.59, "lengths_Å": {"Ti119–O126": 1.77, "Ti119–O117": 2.07, "O131–Ge112": 1.95}, "stiff_vibrations_per_cm": [1444, 1470, 1481, 2996, 3072, 3110, 3791], "bonded_neighbours_Å": {"Ge112": "O98 1.76, O115 1.77, O113 1.84, O117 1.84, O131 1.95", "O117": "H118 0.98, Ge112 1.84, Ti119 2.07", "Ti119": "O126 1.77, O136 1.78, O121 1.88, O131 2.01, O117 2.07", "O126": "C125 1.41, Ti119 1.77", "O131": "C130 1.43, Ge112 1.95, Ti119 2.01"}, "bader_charges_e": {"Ge112": 2.54, "O117": -1.32, "Ti119": 2.27, "O126": -1.11, "O131": -1.21, "sum over the atoms from the gas": 0.11}, "gap_eV": {"r²SCAN+rVV10": 4.33, "HSE06-D3(BJ)": 5.65}, "dipole_e_Å": 0.37, "other_bonds_since_the_reactants": "Ge112–O131 and O117–Ti119 formed"}, {"state": "the path's start", "is": "a minimum", "energy_eV": -1.3, "lengths_Å": {"H116–O126": 2.94, "Ti119–O115": 2.38, "O115–H116": 0.97, "Ti119–O126": 1.89}}, {"state": "the saddle", "is": "a saddle", "energy_eV": -1.01, "lengths_Å": {"H116–O126": 1.25, "Ti119–O115": 2.15, "O115–H116": 1.18, "Ti119–O126": 2.05}, "angles_deg": {"O115–H116–O126": 141, "Ti119–O126–H116": 76, "H116–O115–Ti119": 73, "O126–Ti119–O115": 66}, "imaginary_wavenumber_per_cm": 687, "stiff_vibrations_per_cm": [1363, 1464, 1483, 1484, 1701, 2999, 3076, 3082], "bonded_neighbours_Å": {"O115": "H116 1.18, Ge112 1.75, Ti119 2.15", "H116": "O115 1.18, O126 1.25, Ti119 2.13", "Ti119": "O136 1.77, O121 1.78, O131 1.86, O126 2.05, O115 2.15, H116 2.13", "O126": "H116 1.25, C125 1.42, Ti119 2.05"}, "bader_charges_e": {"O115": -1.27, "H116": 0.64, "Ti119": 2.25, "O126": -1.21}, "gap_eV": {"r²SCAN+rVV10": 4.43, "HSE06-D3(BJ)": 5.72}, "dipole_e_Å": 0.36}, {"state": "the path's end", "is": "a minimum", "energy_eV": -1.51, "lengths_Å": {"H116–O126": 0.97, "Ti119–O115": 1.9, "O115–H116": 2.37, "Ti119–O126": 2.22}, "stiff_vibrations_per_cm": [1342, 1455, 1483, 1492, 3031, 3113, 3161, 3737], "bonded_neighbours_Å": {"O115": "Ge112 1.72, Ti119 1.90", "H116": "O126 0.97", "Ti119": "O136 1.78, O121 1.80, O131 1.90, O115 1.90, O126 2.22", "O126": "H116 0.97, C125 1.44, Ti119 2.22"}, "bader_charges_e": {"O115": -1.23, "H116": 0.69, "Ti119": 2.26, "O126": -1.25}, "gap_eV": {"r²SCAN+rVV10": 4.39, "HSE06-D3(BJ)": 5.7}, "dipole_e_Å": 0.38}, {"state": "the surface after the step", "is": "a minimum", "lengths_Å": {"Ti119–O115": 1.83}, "bonded_neighbours_Å": {"O115": "Ge112 1.73, Ti119 1.83", "Ti119": "O136 1.75, O121 1.79, O115 1.83, O131 1.86"}, "bader_charges_e": {"O115": -1.22, "Ti119": 2.25}, "gap_eV": {"r²SCAN+rVV10": 4.69, "HSE06-D3(BJ)": 6.01}, "band_edges_from_the_vacuum_eV": {"r²SCAN+rVV10": {"highest_filled": -6.96, "lowest_empty": -2.27}, "HSE06-D3(BJ)": {"highest_filled": -7.78, "lowest_empty": -1.77}}, "dipole_e_Å": 0.22}, {"state": "the leaving gas", "is": "a molecule of CH₄O", "lengths_Å": {"H116–O126": 0.96}, "stiff_vibrations_per_cm": [1369, 1466, 1487, 1502, 2981, 3035, 3112, 3800], "bonded_neighbours_Å": {"H116": "O126 0.96", "O126": "H116 0.96, C125 1.42"}, "bader_charges_e": {"H116": 0.61, "O126": -1.17}, "homo_lumo_gap_eV": {"r²SCAN+rVV10": 6.39, "HSE06-D3(BJ)": 7.06}}]}, "structures": {"about": "Positions in Å of the reacting groups and the atoms that hold them, with the vacuum along +z. The slab is periodic in its plane, so two bonded atoms may be printed a cell apart. The minima and saddles are r²SCAN+rVV10's.", "the path's start": "Ge112 1.26 11.96 15.34; O115 1.16 10.76 16.65; H116 1.55 11.10 17.47; Ti119 2.28 8.73 16.14; C120 1.24 7.83 18.75; O121 2.23 8.39 17.91; H122 0.42 7.41 18.16; H123 1.69 7.04 19.36; H124 0.84 8.60 19.41; C125 4.86 9.78 16.56; O126 3.67 9.97 15.78; H127 5.16 10.74 16.99; H128 5.66 9.41 15.92; H129 4.70 9.07 17.37; C130 2.88 5.94 15.40; O131 3.25 7.31 15.43; H132 1.80 5.83 15.35; H133 3.27 5.43 16.29; H134 3.32 5.47 14.51; C135 -0.65 8.63 15.13; O136 0.65 8.31 15.56; H137 -0.69 8.70 14.04; H138 -0.98 9.59 15.56; H139 -1.34 7.85 15.45", "the saddle": "Ge112 1.35 11.90 15.37; O115 1.67 10.73 16.64; H116 2.84 10.61 16.67; Ti119 2.09 8.65 16.30; C120 1.12 7.45 18.82; O121 2.10 7.98 17.95; H122 0.17 7.30 18.29; H123 1.47 6.49 19.21; H124 0.96 8.13 19.66; C125 4.92 9.53 17.04; O126 3.75 9.84 16.30; H127 5.65 10.34 16.94; H128 5.36 8.61 16.65; H129 4.69 9.38 18.10; C130 2.84 6.03 15.31; O131 3.08 7.43 15.31; H132 1.77 5.82 15.31; H133 3.30 5.57 16.20; H134 3.28 5.58 14.41; C135 -0.80 8.70 15.16; O136 0.44 8.36 15.73; H137 -0.72 8.69 14.07; H138 -1.12 9.69 15.48; H139 -1.56 7.97 15.46", "the path's end": "Ge112 1.23 11.81 15.39; O115 1.29 10.58 16.59; H116 3.61 10.72 17.02; Ti119 1.84 8.77 16.46; C120 1.07 7.24 18.85; O121 1.95 8.05 18.11; H122 0.38 6.71 18.18; H123 1.65 6.51 19.42; H124 0.48 7.85 19.54; C125 5.04 9.32 17.01; O126 3.77 9.86 16.61; H127 5.84 10.02 16.74; H128 5.17 8.39 16.47; H129 5.04 9.14 18.09; C130 2.79 6.29 15.37; O131 2.96 7.71 15.35; H132 1.73 6.03 15.38; H133 3.28 5.86 16.25; H134 3.24 5.86 14.47; C135 -0.98 8.56 15.38; O136 0.27 8.16 15.89; H137 -0.98 8.50 14.29; H138 -1.20 9.59 15.68; H139 -1.77 7.90 15.77"}, "run_times": ["search for the lowest product with the learned potential PET-MAD and D3(BJ), 5 runs (117 to 139 atoms): 473 to 1,125 s each on 16 vCPUs (AMD EPYC, Intel Xeon).", "first guesses at the step's saddles with the learned potential PET-MAD and D3(BJ), 5 runs (117 to 139 atoms): 321 to 588 s each on 16 vCPUs (AMD EPYC, Intel Xeon).", "relaxations with a learned potential, and not DFT, 6 runs (115 to 139 atoms): 29 to 60 s each on one shared H100.", "checks of the proposed structures with the learned potential PET-MAD and D3(BJ), 6 runs (117 to 139 atoms): 31 to 419 s each on 8 vCPUs (AMD EPYC, Intel Xeon).", "search for the step's paths with the learned potential PET-MAD and D3(BJ) (139 atoms): 5,122 s on 16 vCPUs (AMD EPYC).", "searches for saddles and their ends with a learned potential, and not DFT, 3 runs (139 atoms): 36 to 382 s each on one shared H100.", "single points of a molecule or a capped cluster in HSE06-D3(BJ), ωB97M-V, r²SCAN+rVV10, in a triple-zeta basis, in PySCF, 3 runs (6 to 21 atoms): 19 to 154 s each on 8 vCPUs (AMD EPYC, Intel Xeon).", "single points of a molecule or a capped cluster in HSE06-D3(BJ), ωB97M-V, r²SCAN+rVV10, in a triple-zeta basis, in PySCF, 4 runs (24 to 30 atoms): 226 to 500 s each on 16 vCPUs (AMD EPYC, Intel Xeon)."]}